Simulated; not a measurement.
{"formula": "MnGaO3", "space_group": "Cmcm", "property": "relaxed structure and formation energy", "method": {"name": "r²SCAN+U (U = 1.7 eV on Mn)", "program": "dft", "known_error": "On oxides and halides with a U in our tests, it missed measured formation enthalpies by 0.03 eV per atom and volumes by 1% on average. Its competing phases and elements may have used any of our builds. Put on one zero, their energies agreed within 0.13 meV per atom in nine of ten, but about one magnetic run in fifty ended in another state."}, "notes": ["A learned potential took the relaxation's first steps, and DFT finished it. No distortion of lower symmetry was looked for, except any that an order of spins or orbitals brings, so the crystal may be unstable against one.", "The hull is built from a list of measured and predicted phases of these elements, in the same method. Most of those were relaxed by a learned potential and then loosely by DFT, which in a few left the potential's cell as it was.", "The energies of the metals with a U, and of O₂, F₂ and Cl₂, each have a shift that is fitted to measured formation enthalpies.", "A label such as O1 counts that element's sites, in the structure's order.", "The formation energy is relative to Mn's fitted energy, α-Ga and O₂'s fitted energy.", "Its gap is called direct or indirect in the zone of the magnetic cell, which is 4 times as large as the crystal's primitive cell and folds its bands.", "In our tests on oxides, the gap in r²SCAN with a U missed measured ones by 0.5 eV on average, and was about as often too wide as too narrow.", "r²SCAN+U can choose the wrong magnetic order, or give one to a crystal that really has none.", "With a U, an order of the d orbitals can distort a crystal far more than it really does."], "caution": "Some of these results are doubtful; see the notes after them.", "structure": {"cell": {"a": 3.017, "b": 5.866, "c": 11.868}, "sites": [["Mn", "4a", 0, 0, 0], ["Ga", "4c", 0, 0.3771, 0.25], ["O", "4c", 0, 0.0584, 0.25], ["O", "8f", 0, 0.3657, 0.0826]], "relaxed_in": "r²SCAN+U (U = 1.7 eV on Mn)", "before_relaxation": {"source": "a calculated one from the Alexandria database", "space_group": "P6_3/mmc", "cell": {"a": 3.26, "c": 11.895}, "sites": [["Mn", "2a", 0, 0, 0], ["Ga", "2c", "1/3", "2/3", 0.25], ["O", "2b", 0, 0, 0.25], ["O", "4f", "1/3", "2/3", 0.0803]]}}, "values": {"formation_energy_eV_per_atom": -2.05, "energy_above_hull_meV_per_atom": 47, "band_gap_eV": 1.58, "gap_is_direct": true, "least_direct_gap_eV": 1.58, "density_g_per_cm3": 5.46, "volume_Å3_per_atom": 10.5, "magnetic_order": "antiferromagnetic", "kind_of_order_is_decided_in_this_method": true, "net_moment_μB_per_formula_unit": 0.0, "dimensions_of_bonding": 3, "is_polar": false, "nearest_neighbours_Å": {"Ga–O": 1.85, "Mn–O": 1.96}, "neighbours": {"Mn": "6 O (4 at 1.96 and 2 at 2.36 Å) [MnO₆ octahedron, uneven bonds, angles 80 to 100°]", "Ga": "5 O (2 at 1.85, 1 at 1.87 and 2 at 1.99 Å) [GaO₅ trigonal bipyramid]", "O1": "3 Ga (2 at 1.85 and 1 at 1.87 Å)", "O2": "3 Mn (2 at 1.96 and 1 at 2.36 Å) and 1 Ga at 1.99 Å"}, "shortest_distances_of_other_pairs_Å": {"Mn–Mn": 3.02, "Ga–Ga": 3.02, "Mn–Ga": 3.41}, "lowest_mixture_of_other_formulas": [{"formula": "Ga2O3", "space_group": "C2/m", "share_of_atoms": 0.5, "formation_energy_eV_per_atom": -2.176, "structure_is_from": "the Materials Project"}, {"formula": "Mn2O3", "space_group": "Pbca", "share_of_atoms": 0.5, "formation_energy_eV_per_atom": -2.018, "structure_is_from": "the Materials Project"}], "energy_above_that_mixture_meV_per_atom": 47}, "notes_on_the_results": {"notes": ["The crystal's relaxation began in space group P6_3/mmc with 10 atoms in the primitive cell, and didn't keep that symmetry.", "Through its 6 O, Mn shares edges with 6 Mn, and corners with 6 Ga. Through its 5 O, Ga shares corners with 6 Mn and 6 Ga (Ga–O–Ga 110 to 125°).", "No other structure of this formula was found to lie lower.", "Against the structure on which the magnetic orders were first compared, the lowest one's relaxation strains the crystal by up to 6.2% and shifts atoms by up to 0.32 Å.", "Occupations of the d shells' natural orbitals, out of 1 for each spin, with U = 1.7 eV on Mn: Mn, majority 1.00 × 3, 0.98, 0.48 and minority 0.25, 0.13, 0.07, 0.06, 0.05.", "The electrons with a U may settle in several states, and this is the lowest that a search found in this cell. The orbitals with a U have less symmetry than the starting structure, and the atoms were free to follow."]}, "run_times": {"relaxation_and_ground_state": ["The learned potential PET-OMat, first guess at the structure, which DFT may not use (10 atoms): 9 s on 4 vCPUs (AMD EPYC).", "r²SCAN+U single point, 29 runs (spin-polarised): from 7 s (10 atoms, 243 k-points, light settings) to 49 s (40 atoms, 18 k-points, light settings) on 4 vCPUs (Intel Xeon), summing to 9.9 min.", "r²SCAN+U single point, 14 runs (spin-polarised): from 7 s (20 atoms, 216 k-points) to 82 s (40 atoms, 108 k-points, light settings) on 16 vCPUs, summing to 8.0 min.", "r²SCAN+U search for the lowest filling of the orbitals, 3 runs (spin-polarised, light settings): from 11 s (10 atoms, 30 k-points) to 44 s (40 atoms, 8 k-points) on 4 vCPUs (Intel Xeon), summing to 74 s.", "r²SCAN+U relaxation, 8 runs (spin-polarised): from 8 s (10 atoms, 168 k-points, 9 steps) to 4.7 min (40 atoms, 100 k-points, 10 steps) on 16 vCPUs, summing to 11 min.", "r²SCAN+U single point with band energies, 2 runs (40 atoms, 100 k-points, spin-polarised): 34 s (bands at 4 k-points) and 75 s (bands at 57 k-points) on 16 vCPUs (Intel Xeon).", "Together these used 6.3 vCPU-hours."]}}